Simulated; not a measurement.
{"formula": "CaZn2(BO3)2", "space_group": "P-3", "property": "electronic permittivity and Born charges", "method": {"name": "HSE06 perturbation theory, with the ions held, on the structure from r²SCAN+rVV10", "program": "dft", "known_error": "In our tests of HSE06 on 19 crystals without moments, the electronic permittivity was typically 2% from the measured one, and at worst 35% too low."}, "notes": ["The indices and the reflectance, at normal incidence, hold well below the gap and above the vibrations, and the polarisability is by Clausius and Mossotti's relation. A single permittivity is a mean over directions, and the single index and the reflectance follow from the mean electronic permittivity. The principal indices are listed lowest first, and the birefringence is their spread.", "Tensors have x along a and y in the plane of a and b, and a Born tensor is that of the atom at its site's listed position, with a row for each direction of the field.", "The structure's stability wasn't tested in HSE06.", "The remaining notes are on the crystal's structure and ground state.", "The gap in r²SCAN+rVV10 is typically 20 to 30% too narrow, by our tests."], "structure": {"cell": {"a": 5.063, "c": 5.796}, "sites": [["Ca", "1a", 0, 0, 0], ["Zn", "2d", "1/3", "2/3", 0.2952], ["B", "2d", "1/3", "2/3", 0.757], ["O", "6g", 0.0623, 0.3948, 0.7563]], "relaxed_in": "r²SCAN+rVV10", "starting_structure": "a calculated one from the Alexandria database"}, "values": {"electronic_permittivity": 2.91, "refractive_index": 1.71, "principal_refractive_indices": [1.641, 1.74, 1.74], "birefringence": 0.099, "reflectance_below_the_gap": 0.068, "electronic_polarisability_Å3_per_formula_unit": 12.0, "electronic_permittivity_tensor": [[3.03, 0, 0], [0, 3.03, 0], [0, 0, 2.69]], "born_charges_e": [{"site": "Ca", "mean": 2.43, "tensor": [[2.47, 0.05, 0], [-0.05, 2.47, 0], [0, 0, 2.37]]}, {"site": "Zn", "mean": 2.08, "tensor": [[2.25, -0.14, 0], [0.14, 2.25, 0], [0, 0, 1.75]]}, {"site": "B", "mean": 2.05, "tensor": [[2.75, 0.43, 0], [-0.43, 2.75, 0], [0, 0, 0.64]]}, {"site": "O", "mean": -1.78, "tensor": [[-1.96, -0.68, -0.11], [-0.46, -2.19, 0.22], [-0.14, 0.16, -1.19]]}]}, "ground_state": {"method": "r²SCAN+rVV10", "program": "dft", "energy_above_hull_meV_per_atom": 122, "magnetic_order": "none"}, "run_times": {"this_property": ["HSE06 single point (11 atoms, 18 k-points): 8 s on 16 vCPUs (Intel Xeon).", "HSE06 DFPT permittivity and Born charges with their ground state (11 atoms, 18 k-points, further k-points of its own for the field's response): 35 s on 16 vCPUs (Intel Xeon).", "Together these used 11 vCPU-minutes."]}}